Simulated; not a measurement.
{"formula": "CoSe5", "space_group": "P2/m", "property": "relaxed structure and formation energy", "method": {"name": "r²SCAN", "program": "dft", "known_error": "On compounds other than oxides and halides in our tests, it missed measured formation enthalpies by 0.06 eV per atom and volumes by 1.6% on average. Its competing phases and elements may have used any of our builds. Put on one zero, their energies agreed within 0.13 meV per atom in nine of ten, but about one magnetic run in fifty ended in another state."}, "notes": ["A learned potential took the relaxation's first steps, and DFT finished it. No distortion of lower symmetry was looked for, except any that an order of spins or orbitals brings, so the crystal may be unstable against one.", "The hull is built from a list of measured and predicted phases of these elements, in the same method. Most of those were relaxed by a learned potential and then loosely by DFT, which in a few left the potential's cell as it was.", "In our tests the cohesive energies of 22 transition metals missed by 0.4 eV per atom on average, and a compound carries its elements' errors in proportion.", "The states at the Fermi level are averaged over about 0.1 eV.", "A label such as Se1 counts that element's sites, in the structure's order.", "The formation energy is relative to ferromagnetic fcc Co (lower in r²SCAN than its usual form) and trigonal Se.", "Our list of phases has no other structure of this formula, so none was compared."], "values": {"formation_energy_eV_per_atom": -0.067, "energy_above_hull_meV_per_atom": 100, "cohesive_energy_eV_per_atom": 2.96, "band_gap_eV": 0.0, "states_at_fermi_level_per_eV_per_atom": 0.51, "unenhanced_sommerfeld_coefficient_mJ_per_K2_per_mol_of_atoms": 1.2, "density_g_per_cm3": 5.94, "volume_Å3_per_atom": 21.13, "magnetic_order": "none", "dimensions_of_bonding": 3, "is_polar": false, "nearest_neighbours_Å": {"Co–Se": 2.38, "Se–Se": 2.44}, "neighbours": {"Co": "6 Se (2 at 2.38 and 4 at 2.39 Å) [CoSe₆ octahedron, angles 84 to 96°]", "Se1": "4 Se at 2.62 Å", "Se2": "1 Co at 2.38 Å and 2 Se at 2.62 Å", "Se3": "2 Co at 2.39 Å and 1 Se at 2.44 Å"}, "shortest_distances_of_other_pairs_Å": {"Co–Co": 3.55}, "lowest_mixture_of_other_formulas": [{"formula": "CoSe2", "space_group": "Pnnm", "share_of_atoms": 0.5, "formation_energy_eV_per_atom": -0.335, "structure_is_from": "the Materials Project"}, {"formula": "Se", "share_of_atoms": 0.5}], "energy_above_that_mixture_meV_per_atom": 100}, "structure": {"cell": {"a": 4.769, "b": 3.555, "c": 7.477, "beta": 89.96}, "sites": [["Co", "1a", 0, 0, 0], ["Se", "1f", 0, 0.5, 0.5], ["Se", "2m", 0.2227, 0, 0.715], ["Se", "2n", 0.2957, 0.5, 0.0988]], "relaxed_in": "r²SCAN", "before_relaxation": {"source": "a calculated one from the Alexandria database", "space_group": "P2/m", "cell": {"a": 4.783, "b": 3.589, "c": 7.487, "beta": 91.08}, "sites": [["Co", "1a", 0, 0, 0], ["Se", "1f", 0, 0.5, 0.5], ["Se", "2m", 0.2247, 0, 0.7199], ["Se", "2n", 0.2957, 0.5, 0.1019]]}}, "notes_on_the_results": {"notes": ["Through its 6 Se, Co shares edges with 2 Co.", "No lower state came from starting with parallel or opposed spins."]}, "run_times": {"relaxation_and_ground_state": ["The learned potential PET-OMat, first guess at the structure, which DFT may not use (6 atoms): 10 s on 4 vCPUs (AMD EPYC).", "r²SCAN single point, 11 runs (6 atoms): from 9 s (240 k-points, light settings) to 26 s (224 k-points, spin-polarised, light settings) on 4 vCPUs (AMD EPYC), summing to 3.0 min.", "r²SCAN single point, 8 runs (12 atoms, spin-polarised, light settings): from 10 s to 12 s (both of those: 128 k-points) on 16 vCPUs (AMD EPYC), summing to 83 s.", "r²SCAN relaxation (6 atoms, 288 k-points, 6 steps): 12 s on 16 vCPUs (AMD EPYC).", "r²SCAN single point with band energies (6 atoms, 336 k-points, bands at 458 k-points): 8 s on 16 vCPUs (AMD EPYC).", "Together these used 40 vCPU-minutes."]}}